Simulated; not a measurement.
{"formula": "Tb3CuGeSe7", "space_group": "P6_3", "property": "elastic stiffness", "method": {"name": "r²SCAN, from the stresses under strains of about 1% with the atoms relaxed, at 0 K", "program": "our DFT code", "known_error": "In our tests of r²SCAN on semiconductors and insulators without moments, the bulk modulus was typically 6% from the measured one (167 crystals), and the shear modulus 4%, mostly too high (57)."}, "notes": ["The constants are the independent ones, in Voigt's notation, with x along a and y in the plane of a and b.", "The first three moduli are a polycrystal's, as Hill's means of Reuss's and Voigt's bounds, and they give the sound speeds and the Debye temperature. The hydrostatic bulk modulus is a single crystal's, in the limit of zero pressure. The minimum conductivity is Cahill's estimate of what vibrations alone would carry in the same solid fully disordered, at high temperature, and isn't the crystal's.", "An elastically stable crystal can still have unstable vibrations.", "With 4f held in the core, any softening from those electrons' order or their response to a strain is left out. In our tests on 19 such crystals of trivalent lanthanides, eight of them elements, the bulk modulus was typically 4% from the measured one.", "The remaining notes are on the crystal's structure and ground state.", "Tb is calculated as trivalent, with its 4f electrons held in the core, so their moment and levels are left out. Its PAW file is pslibrary's, regenerated with an added f projector that was set by agreement with VASP.", "r²SCAN puts Cu's and Ag's filled d levels too high, so such a compound's gap is typically 0.6 to 1.1 eV too narrow, and can close."], "structure": {"cell": {"a": 10.293, "c": 6.146}, "sites": [["Tb", "6c", 0.1385, 0.3569, 0], ["Cu", "2a", 0, 0, 0.4357], ["Ge", "2b", "1/3", "2/3", 0.5837], ["Se", "2b", "1/3", "2/3", 0.2032], ["Se", "6c", 0.0942, 0.5737, 0.7458], ["Se", "6c", 0.1042, 0.2609, 0.4549]], "relaxed_in": "r²SCAN", "starting_structure": "a calculated one from the Materials Project"}, "values": {"bulk_modulus_GPa": 57.1, "shear_modulus_GPa": 27.4, "young_modulus_GPa": 70.8, "poisson_ratio": 0.29, "elastically_stable": true, "elastic_constants_GPa": {"C11": 111, "C12": 37.9, "C13": 46.5, "C33": 57.2, "C44": 32.5}, "density_g_per_cm3": 6.87, "hydrostatic_bulk_modulus_GPa": 54.2, "bulk_modulus_bounds_GPa": [54.2, 60.0], "shear_modulus_bounds_GPa": [24.6, 30.1], "universal_anisotropy_index": 1.2, "bulk_over_shear_modulus": 2.09, "young_moduli_along_x_y_z_GPa": [72.7, 72.7, 28.1], "linear_compressibilities_along_x_y_z_per_TPa": [2.57, 2.57, 13.3], "longitudinal_sound_speed_km_per_s": 3.69, "transverse_sound_speed_km_per_s": 2.0, "mean_sound_speed_km_per_s": 2.23, "debye_temperature_K": 232, "minimum_lattice_thermal_conductivity_W_per_m_K": 0.52}, "measured": ["Measured: density 6.985 g/cm³ (hexagonal, calculated from X-ray cell)."], "ground_state": {"method": "r²SCAN", "program": "our DFT code", "energy_above_hull_meV_per_atom": 0, "magnetic_order_without_4f_moments": "none"}, "run_times": {"this_property": ["Our DFT code, r²SCAN relaxation in a fixed cell for the elastic constants, 5 runs (24 atoms, 45 k-points): from 40 s (3 steps) to 5.9 min (5 steps) on 16 vCPUs (Intel Xeon), summing to 14 min."]}}